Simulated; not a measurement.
{"formula": "ZnSiP2", "space_group": "I-42d", "property": "relaxed structure and ground state", "method": {"name": "LDA", "program": "dft", "in_general": "The crystal is relaxed with density functional theory in a plane-wave PAW code, using LDA, the local density approximation, with spin. DFT starts from a learned potential's guess (PET-MAD or PET-OMat) where that lies near the starting structure, and from the starting structure too where the guess goes far. A few collinear magnetic orders are tried wherever a moment survives, and the relaxation keeps the starting symmetry unless such an order lowers it. All this is at 0 K, for perfectly ordered crystals, without zero-point energy, spin–orbit coupling, a Hubbard U or long-range dispersion forces.", "caveats": ["Its PAW files were made for PBE, and in tests two programs' LDA formation energies typically differed by 0.01 eV per atom, and by 0.02 in oxides."]}, "values": {"volume_Å3_per_atom": 18.26, "density_g_per_cm3": 3.53, "formation_energy_eV_per_atom": -0.33, "band_gap_eV": 1.11, "least_direct_gap_eV": 1.11, "magnetic_order": "none"}, "structure": {"cell": {"a": 5.306, "c": 10.379}, "sites": [["Zn", "4a", 0, 0, 0], ["Si", "4b", 0, 0, 0.5], ["P", "8d", 0.2628, 0.25, 0.125]], "relaxed_in": "LDA", "starting_structure": "a calculated one from the Open Quantum Materials Database", "before_relaxation": {"space_group": "I-42d", "cell": {"a": 5.412, "c": 10.493}, "sites": [["Zn", "4a", 0, 0, 0], ["Si", "4b", 0, 0, 0.5], ["P", "8d", 0.2675, 0.25, 0.125]]}}, "notes_on_the_results": {"notes": ["Relaxed ZnSiP₂: space group I-42d, 8 atoms in the primitive cell, 18.26 Å³ per atom, 3.53 g/cm³", "Neighbours: Zn has 4 P at 2.32 Å [ZnP₄ tetrahedron]. Si has 4 P at 2.24 Å [SiP₄ tetrahedron]. P has 2 Si at 2.24 Å and 2 Zn at 2.32 Å. The shortest Zn–Zn distance is 3.71 Å, Zn–Si 3.71 Å and Si–Si 3.71 Å.", "Formation energy: −0.330 eV per atom, from hcp Zn (space group P6_3/mmc), Si (space group Fd-3m) and black P (space group Cmce; measured enthalpies start from red P or else from white P, which lies higher).", "Magnetism: no moments survive from a start with parallel spins.", "Band gap (LDA): 1.11 eV, direct, at Γ."]}, "run_times": {"this_calculation": ["LDA single point, 2 runs (8 atoms): 2 s (245 k-points) and 3 s (75 k-points, spin-polarised) on 4 vCPUs (AMD EPYC).", "LDA relaxation (8 atoms, 75 k-points, 5 steps): 5 s on 4 vCPUs (AMD EPYC).", "LDA single point with band energies, 2 runs (8 atoms, 75 k-points): 2 s (bands at 11 k-points) and 4 s (bands at 61 k-points) on 4 vCPUs (AMD EPYC).", "Together these used 64 vCPU-seconds."]}}